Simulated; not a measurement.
{"formula": "SbSeI", "space_group": "Pnma", "property": "the optical frequencies, with the atoms that move in each", "method": {"name": "lattice dynamics at Γ, starting from the crystal as relaxed in HSE06", "program": "our DFT code", "run_in": "HSE06", "as_run": ["Our DFT code calculated the vibrations at Γ by perturbation theory in HSE06, for the relaxed crystal. The force constants come from a coarser k-mesh than usual, and are corrected by the change that r²SCAN shows between the two."], "in_general": "The harmonic frequencies at the zone centre of the primitive cell are calculated in the ground state's own method and magnetic order, for a metal or an insulator. They leave out the longitudinal shift, anharmonicity and the rest of the zone, so they can't show that a crystal is stable. Against 15 or more crystals' measurements, r²SCAN's and HSE06's highest frequency was typically 2 or 3% off, more if soft. Our DFT code gives the force constants, or VASP the forces on displaced atoms, from which our own scripts take them. The scripts impose the crystal's symmetry and the acoustic sum rule, and find the modes."}, "notes": ["Our DFT code calculated the vibrations at Γ by perturbation theory in HSE06, for the relaxed crystal. The force constants come from a coarser k-mesh than usual, and are corrected by the change that r²SCAN shows between the two."], "caution": "Some of these results are doubtful; see the notes after them.", "structure": {"cell": {"a": 9.128, "b": 4.158, "c": 10.994}, "sites": [["Sb", "4c", 0.0991, 0.25, 0.1288], ["Se", "4c", 0.3378, 0.25, 0.4645], ["I", "4c", 0.0287, 0.25, 0.6885]], "relaxed_in": "HSE06", "starting_structure": "a measured one from the Crystallography Open Database"}, "values": {"lowest_optical_vibration_at_Γ_in_cm⁻¹": 5, "highest_vibration_at_Γ_without_the_longitudinal_shift_in_cm⁻¹": 231}, "notes_on_the_results": {"notes": ["Optical vibrations at Γ in cm⁻¹, each with the element that has the largest share of its kinetic energy: 5 (57% Sb), 10 (71% Sb), 22 (44% I), 29 (76% I), 31 (73% I), 31 (98% Sb), 32 (49% Sb), 35 (72% I), 41 (99% Sb), 51 (81% I), 57 (67% I), 58 (58% I), 59 (61% I), 63 (93% I), 66 (96% I), 94 (48% Sb), 101 (52% Sb), 104 (56% I), 107 (59% I), 120 (38% Se), 121 (77% Se), 121 (74% Se), 125 (47% Se), 132 (95% Se), 133 (96% Se), 167 (58% Se), 178 (58% Se), 182 (54% Se), 182 (55% Sb), 219 (69% Se), 222 (69% Se), 229 (58% Se), 231 (59% Se). In a polar crystal these are the transverse frequencies.", "The lowest frequency is too near zero to tell whether the crystal would distort, since for such a vibration a real one under 20 cm⁻¹ can't be told from an imaginary one.", "Each element's frequency in cm⁻¹, if one of its atoms moved in every primitive cell, all in step, with the other atoms held, as a root mean square over sites and directions: Sb 116, Se 151 and I 68. The root mean square of all the frequencies at Γ, with the three acoustic ones as zero, is 117 cm⁻¹."], "on_the_method": {"caveats": ["The lowest frequency is too near zero to tell whether the crystal would distort, since for such a vibration a real one under 20 cm⁻¹ can't be told from an imaginary one."]}}, "run_times": {"this_calculation": ["Our DFT code, HSE06 DFPT Γ-point phonons with their ground state (12 atoms, 8 k-points): 9.4 min on 16 vCPUs (AMD EPYC).", "Our DFT code, r²SCAN DFPT Γ-point phonons with their ground state (12 atoms, 8 k-points): 6.3 min on 4 vCPUs (Intel Xeon).", "Our DFT code, r²SCAN DFPT Γ-point phonons with their ground state (12 atoms, 40 k-points): 2.1 min on 16 vCPUs (AMD EPYC).", "Together these used 3.5 vCPU-hours."]}}